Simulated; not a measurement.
{"formula": "CuAmBr6", "space_group": "C2/m", "property": "plasma frequency and Fermi velocity", "method": {"name": "r²SCAN+U+rVV10 (U = 3 eV on Cu)", "program": "The DFT code and BoltzTraP2 26.3.1", "known_error": "In our tests on 28 metals, its plasma frequencies missed the measured ones by 13% in the median and were mostly too high, most of all in the magnets Fe and FeSn, at 1.7 and 2.6 times the measured."}, "notes": ["BoltzTraP2 interpolated the bands from 632 irreducible k-points. The sums over the Fermi surface are at 300 K, without spin–orbit coupling. The plasma frequency is Drude's, unscreened. All electrons are taken to have one mean free path λ, which isn't calculated. Correlations that make electrons heavier are left out.", "In reality an actinide's 5f bands are much changed by spin–orbit coupling and by correlation, which are left out, so these figures are only a rough guide wherever those bands reach the Fermi level.", "These figures depend on the U, and this method can leave a real Mott insulator metallic.", "These are the figures of the magnetic order that is given, and can change much with that order.", "The remaining notes are on the crystal's structure and ground state.", "Nearly all the compounds of Am from which the hull is built are copies of like elements' compounds, so a missing competing phase is likelier than usual.", "A partly filled 5f shell has several states in r²SCAN, and a calculation can end in one that is up to 0.1 eV per atom above the lowest, with another gap and another ranking of the magnetic orders. In our tests against measurement, r²SCAN bound trivalent americium too weakly, by about 0.8 eV for each Am atom, and tetravalent by 0.4. So it can make americium divalent where it really isn't.", "The ground state's moments on americium are the spins alone, without the orbital moments that spin–orbit coupling brings. In trivalent americium, the usual kind, the orbital moment cancels the spin, so americium may really have no moment.", "r²SCAN puts the filled 5f levels of americium too high and the empty ones too low, which can close a gap, and then makes its magnetic order unreliable.", "The ground state's two gaps alone don't show whether spin–orbit coupling has inverted the bands.", "r²SCAN+U+rVV10 can choose the wrong magnetic order, or give one to a crystal that really has none."], "caution": "Some of these results are doubtful; see the notes after them.", "values": {"plasma_frequency_eV": 0.32, "rms_fermi_velocity_1e5_m_per_s": 0.91, "resistivity_times_mean_free_path_1e-16_ohm_m2": 493, "lowest_plasma_frequency_eV": 0.17, "highest_plasma_frequency_eV": 0.47, "resistivity_times_mean_free_path_along_best_axis_1e-16_ohm_m2": 249, "resistivity_times_mean_free_path_along_worst_axis_1e-16_ohm_m2": null, "spin_polarisation_of_current_percent": 100}, "structure": {"cell": {"a": 6.988, "b": 11.061, "c": 6.674, "beta": 110.91}, "sites": [["Cu", "2a", 0, 0, 0], ["Am", "2d", 0, 0.5, 0.5], ["Br", "4i", 0.2627, 0, 0.743], ["Br", "8j", 0.2092, 0.1606, 0.2291]], "relaxed_in": "r²SCAN+U+rVV10 (U = 3 eV on Cu)", "starting_structure": "a guess, made by putting other elements into a known structure and scaling its cell"}, "ground_state": {"method": "r²SCAN+U+rVV10", "program": "dft", "energy_above_hull_meV_per_atom": 99, "magnetic_order": "ferrimagnetic"}, "notes_on_the_results": {"notes": ["The plasma frequency is 0.47 eV at 16° from the normal to the bc plane, 0.26 at 16° from c and 0.17 along b, with a root mean square of 0.32.", "The resistivity times λ is 249 × 10⁻¹⁶ Ω m² at 18° from the normal to the bc plane, 705 at 18° from c and 1600 along b, with a harmonic mean of 493. A product of over 999 isn't given as a value, since it is only rough, and the k-mesh's noise can make it far too low.", "The mean plasma frequency is 0.32 eV for the majority spin and 0.00 eV for the minority spin, which add in squares. In these sums the two spins have 0.14 and 0.00 states per eV and atom. With one relaxation time, the current's spin polarisation is 100%, in favour of the majority spin.", "A plasma frequency under 0.2 eV may be mostly the k-mesh's noise.", "In this method it has few carriers, whose number rests on a slight overlap of the bands, so these figures are only rough.", "The remaining notes are on the crystal's structure and ground state.", "The crystal comes out as a metal with its U, which suits insulators: a U favours moments, and an order of charges or orbitals that would open a gap can be missed."]}, "run_times": {"this_property": ["r²SCAN+U+rVV10 single point with band energies, 5 runs (8 atoms, 448 k-points, spin-polarised): from 1.7 min (bands at 88 k-points) to 2.7 min (bands at 632 k-points) on 16 vCPUs (Intel Xeon), summing to 11 min.", "BoltzTraP2, band interpolation and Boltzmann transport, 3 runs (8 atoms, 5 bands): from 5 s (88 irreducible k-points) to 5 s (632 irreducible k-points) on 4 vCPUs (Intel Xeon), summing to 15 s.", "Together these used 3.0 vCPU-hours."]}}